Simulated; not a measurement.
{"formula": "Ag3HfF7", "space_group": "Cm", "property": "surface energy and band edges", "of": {"face": "(1 1 0)", "terminations": ["Ag, with 2 F at 0.70 Å beneath it as cut", "F, with Ag at 0.23 Å beneath it as cut"]}, "method": {"name": "r²SCAN on a slab", "program": "dft"}, "notes": ["The slab's two sides differ, so its energy and stress are their means, and any pair of numbers is in the order of the terminations.", "The slab is bare and stoichiometric. A learned potential (PET-OMat) chose its cut.", "The values leave out spin–orbit coupling.", "The remaining notes are on the crystal's structure and ground state.", "r²SCAN puts Cu's and Ag's filled d levels too high, so such a compound's gap is typically 1 to 2 eV too narrow, and can close."], "caution": "Some of these results are doubtful; see the notes after them.", "structure": {"cell": {"a": 7.723, "b": 7.587, "c": 6.26, "beta": 119.99}, "sites": [["Ag", "2a", 0, 0, 0], ["Ag", "4b", 0.0086, 0.2142, 0.6043], ["Hf", "2a", 0.5547, 0, 0.1056], ["F", "2a", 0.3402, 0, 0.2049], ["F", "2a", 0.6288, 0, 0.8291], ["F", "2a", 0.8664, 0, 0.2779], ["F", "4b", 0.1432, 0.2883, 0.3343], ["F", "4b", 0.364, 0.1878, 0.8619]], "relaxed_in": "r²SCAN", "starting_structure": "a calculated one from the Alexandria database", "slab": {"atoms": 44, "thickness_A": 20.1, "surface_cell": {"a": 5.41, "b": 6.26, "gamma": 110.9}}}, "values": {"mean_surface_energy_J_per_m2": null, "ionisation_energy_eV": null, "electron_affinity_eV": null}, "ground_state": {"method": "r²SCAN", "program": "dft", "energy_above_hull_meV_per_atom": 14, "magnetic_order": "none"}, "notes_on_the_results": {"notes": ["As cut, the slab has an electric field inside, from a polar cut or from charge that passes between its sides, and it wasn't relaxed. Another termination of this face needn't have one. Such a field tilts a slab's levels, and makes its energy depend on its thickness. So its figures are unreliable, and none is given as a value.", "The cut breaks 15.8 Ag–F (2.28 to 2.56 Å) bonds per nm², besides 3.2 Ag–F (2.84 Å) contacts, for the two new faces together."], "on_the_method": {"known_error": "None applies, since it gives no value."}}, "run_times": {"this_property": ["The learned potential PET-OMat, first guess at the structure, which DFT may not use (11 atoms): 9 s on 4 vCPUs (AMD EPYC).", "The learned potential PET-OMat, screening and relaxations of candidate slabs, 6 runs (at most 128 atoms): from 56 s (1 face) to 8.3 min (14 faces) on 16 vCPUs, summing to 19 min.", "r²SCAN single point, 25 runs: from 17 s (22 atoms, 60 k-points) to 26 min (110 atoms, 54 k-points, cell with vacuum) on 16 vCPUs, summing to 2.1 h.", "r²SCAN single point, 8 runs: from 14 s (11 atoms, 80 k-points) to 58 s (33 atoms, 12 k-points, cell with vacuum) on 4 vCPUs (Intel Xeon), summing to 3.4 min.", "r²SCAN relaxation in a fixed cell, 2 runs (9 k-points, cell with vacuum, 7 steps): 33 s (33 atoms) and 47 s (55 atoms) on 16 vCPUs (Intel Xeon).", "r²SCAN single point with band energies (55 atoms, 12 k-points, bands at 20 k-points, cell with vacuum): 2.2 min on 16 vCPUs (Intel Xeon).", "r²SCAN single point with band energies, 2 runs (11 atoms, bands at 1 k-point): 10 s (45 k-points) and 11 s (60 k-points) on 4 vCPUs (Intel Xeon).", "HSE06 single point with band energies (11 atoms, 60 k-points, bands at 3 k-points): 27 s on 16 vCPUs (Intel Xeon).", "HSE06 single point (33 atoms, 4 k-points, cell with vacuum): 26 s on 16 vCPUs (Intel Xeon).", "Together these used 39 vCPU-hours.", "These runs were for 11 cuts of its faces together."]}}